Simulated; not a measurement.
{"formula": "Li2PaPuSe4", "space_group": "P2/m", "property": "electric field gradients and quadrupole couplings", "method": {"name": "r²SCAN", "program": "dft", "known_error": "In our tests on 74 crystals, none a known magnet or with a U, 83 quadrupole couplings lay typically 10% from the measured ones, but small ones can be far off, and in four salts with nearly degenerate d orbitals Fe's Mössbauer splittings were mostly 1.6 to 3 times too large."}, "notes": ["The gradients are for atoms at rest. Vzz is the tensor's principal value of largest size. A coupling is the size of eQVzz/h, for the isotope's tabulated quadrupole moment Q (Stone, IAEA, INDC(NDS)-0833, 2021). A site's number counts its element's sites in the structure's order.", "Spin–orbit coupling is left out, which can move the gradients at and beside Pa and Pu. In our tests it moved some heavy elements' by next to nothing, and Bi's in Bi₂Se₃ by over half.", "The gradients are those of the magnetic state, whose order, uneven filling of the orbitals or slight distortion can give a site a gradient or an asymmetry that the structure's symmetry forbids. Where it makes a site's atoms differ, the largest is given. An NQR line leaves out the hyperfine field of that order, which would split it.", "The remaining notes are on the crystal's structure and ground state.", "Few compounds of Pa have been made, so a missing competing phase is likelier than usual.", "A partly filled 5f shell has several states in r²SCAN, and a calculation can end in one that is up to 0.1 eV per atom above the lowest, with another gap and another ranking of the magnetic orders.", "The ground state's moments on protactinium and plutonium are the spins alone, without the orbital moments that spin–orbit coupling brings. The real moments on protactinium and plutonium, and their order, may be quite different, or they may vanish.", "r²SCAN puts the filled 5f levels of protactinium and plutonium too high and the empty ones too low, which can close a gap, and then makes its magnetic order unreliable.", "r²SCAN can give a metal moments that are too large, or that the real one lacks, and can choose the wrong order."], "caution": "Some of these results are doubtful; see the notes after them.", "structure": {"cell": {"a": 6.993, "b": 4.102, "c": 7.138, "beta": 109.67}, "sites": [["Li", "1a", 0, 0, 0], ["Li", "1f", 0, 0.5, 0.5], ["Pa", "1e", 0.5, 0.5, 0], ["Pu", "1g", 0.5, 0, 0.5], ["Se", "2m", 0.2415, 0, 0.7525], ["Se", "2n", 0.2409, 0.5, 0.2405]], "relaxed_in": "r²SCAN", "starting_structure": "a calculated one from the Alexandria database"}, "values": {"sites": {"Li1": {"Vzz_1e21_V_per_m2": 0.01}, "Li2": {"Vzz_1e21_V_per_m2": -0.01}, "Pa": {"Vzz_1e21_V_per_m2": null}, "Pu": {"Vzz_1e21_V_per_m2": null}, "Se1": {"Vzz_1e21_V_per_m2": -0.37, "asymmetry": 0.51}, "Se2": {"Vzz_1e21_V_per_m2": 0.5, "asymmetry": 0.75}}}, "ground_state": {"method": "r²SCAN", "program": "dft", "energy_above_hull_meV_per_atom": 26, "magnetic_order": "ferromagnetic", "kind_of_order_is_decided_in_this_method": false}, "notes_on_the_results": {"notes": ["In 10²¹ V/m², Vzz comes out as −5.15 (asymmetry 0.39) at Pa and −12.1 (asymmetry 0.62) at Pu. That isn't given as a value, since the f shell may be partly filled, and this calculation can't be relied on for which of its orbitals are filled.", "At Se1 and Se2, a coarser mesh of k-points may change the gradient by up to a quarter, or by 0.04 × 10²¹ V/m² where it is small.", "At Li1 the asymmetry comes out as 0.93, with Vzz at 19° to its shortest bond (to Se), and 7Li's coupling and highest NQR line as 0.01 and 0.006 MHz. Only Vzz is given as a value, and it shows only that the gradient is near zero, since in a metal so small a one may be mostly the k-mesh's noise.", "At Li2 the asymmetry comes out as 0.46, with Vzz at 71° to its shortest bond (to Se), and 7Li's coupling and highest NQR line as 0.01 and 0.005 MHz. Only Vzz is given as a value, and it shows only that the gradient is near zero, since in a metal so small a one may be mostly the k-mesh's noise.", "Where the asymmetry is near 1, Vzz's sign and axis say little.", "The remaining notes are on the crystal's structure and ground state.", "The magnetic order is undecided, since the lowest states are too close to rank with confidence."]}, "run_times": {"this_property": ["r²SCAN single point with electric field gradients, 2 runs (8 atoms, spin-polarised): 2.3 min (2,000 k-points) and 3.5 min (960 k-points) on 16 vCPUs."]}}